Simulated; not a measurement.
{"formula": "Cs2HfTe3", "space_group": "Cmcm", "property": "Bader charges", "method": {"name": "r²SCAN+rVV10, with Bader's analysis of the density", "program": "our DFT code", "known_error": "In our tests on over 100 crystals, our DFT code's and VASP's mean charges of an element differed by 0.01 e in the median, and by about 0.3 e at most, in perchlorates, where our DFT code's match a calculation with all the electrons."}, "notes": ["A Bader charge is not an oxidation state: in a salt it's usually smaller, and in an alloy it also counts how the atoms share the space.", "Our own script averages the atoms' charges, and gives any maximum of the density on a bond between two like atoms of a non-metal or metalloid to those atoms.", "The values leave out spin–orbit coupling.", "The remaining notes are on the crystal's structure and ground state.", "The gap in r²SCAN+rVV10 is typically 20 to 30% too narrow, by our tests."], "structure": {"cell": {"a": 13.547, "b": 10.18, "c": 7.619}, "sites": [["Cs", "8g", 0.1505, 0.1697, 0.25], ["Hf", "4c", 0, 0.5806, 0.25], ["Te", "4c", 0, 0.8441, 0.25], ["Te", "8e", 0.3563, 0, 0]], "relaxed_in": "r²SCAN+rVV10", "starting_structure": "a calculated one, made by putting other elements into a structure from the Materials Project or the Crystallography Open Database and relaxing it with the learned potential PET-OMat"}, "values": {"mean_charges_e": {"Cs": 0.79, "Hf": 1.8, "Te": -1.12}, "mean_basin_volumes_Å3": {"Cs": 41.8, "Hf": 16.7, "Te": 54.1}}, "ground_state": {"method": "r²SCAN+rVV10", "program": "our DFT code", "energy_above_hull_meV_per_atom": 0, "magnetic_order": "none"}, "run_times": {"this_property": ["Our DFT code, r²SCAN+rVV10 single point with Bader charges (12 atoms, 105 k-points): 23 s on 16 vCPUs (Intel Xeon)."]}}